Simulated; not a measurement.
{"formula": "Hf6CrSn2", "space_group": "P-62m", "property": "magnetic moments under pressure", "method": {"name": "r²SCAN, from cells of slightly less and more volume with the shape and atoms relaxed, at 0 K", "program": "dft", "known_error": "In our tests of r²SCAN on three strongly magnetic metals, the net moment's fall with pressure was within 12% of the measured one in two of them, but three times too small in YFe₂, and in 29 crystals whose d ln m/d ln V was 1 or more, another meta-GGA found no magnetic order in half, and typically differed by a factor of two in the rest."}, "notes": ["The values leave out spin–orbit coupling.", "The remaining notes are on the crystal's structure and ground state.", "r²SCAN puts the magnetic metals Cr, Fe and Co too low in energy beside many of their compounds, so one that has been made can seem unstable, most of all where that element is among its competing phases.", "r²SCAN can give a metal moments that are too large, or that the real one lacks, and can choose the wrong order."], "caution": "The crystal's structure or ground state is in some doubt; see the notes after the results.", "structure": {"cell": {"a": 7.89, "c": 3.536}, "sites": [["Hf", "3f", 0.3837, 0, 0], ["Hf", "3g", 0.749, 0, 0.5], ["Cr", "1a", 0, 0, 0], ["Sn", "2d", "1/3", "2/3", 0.5]], "relaxed_in": "r²SCAN", "starting_structure": "a calculated one from the Alexandria database"}, "values": {"log_moment_slope_with_log_volume": 2.21, "hydrostatic_bulk_modulus_GPa": 110}, "ground_state": {"method": "r²SCAN", "program": "dft", "energy_above_hull_meV_per_atom": 18, "magnetic_order": "antiferromagnetic"}, "notes_on_the_results": {"notes": ["With 2% less and more volume (steps of 0.02 in ln V), and the shape and atoms relaxed, in the same magnetic order, the pressure changes by +2.28 and −2.11 GPa, which is a bulk modulus of 110 GPa. Each 1% of volume changes a by 0.06% and c by 0.87%.", "The integral of the spin density's size, which is 0.55 μB per atom, changes by −4.79% when squeezed and by +4.06% when stretched, so d ln m/d ln V is 2.21.", "The remaining notes are on the crystal's structure and ground state.", "A non-collinear magnetic order, of which none was calculated, is likely to be lower.", "In its magnetic order, a distortion shifts atoms by up to 0.01 Å, which is averaged out in the structure that is given."]}, "run_times": {"this_property": ["r²SCAN relaxation in a fixed cell, 8 runs (18 atoms, 245 k-points, spin-polarised): from 3.1 min (3 steps) to 4.4 min (4 steps) on 16 vCPUs (AMD EPYC), summing to 28 min."]}}